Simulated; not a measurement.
{"formula": "YAsO4", "space_group": "I4_1/amd", "property": "point defect", "of": {"defect": "N on O's site"}, "method": {"name": "HSE06 supercell at one k-point, with the atoms held where r²SCAN left them after a search in PBEsol, and corrected for its size", "program": "VASP 6.6.1, with our DFT code for the band gap and the permittivities, and pydefect 0.10.1 for the correction"}, "notes": ["Charges from +1 to −1 were calculated, in a supercell of 48 atoms whose images lie 9.5 Å apart. There, at one mean-value k-point, away from Γ, VASP relaxed ten defect structures with PBEsol, and then, with r²SCAN, the best at each charge that the defect held. A relaxation stops, often at its first step in the second functional, once it is predicted to gain under 4 meV more in the first or 8 meV in the second, and that gain is counted. One that runs out of steps may have up to 50 meV left. The size correction (after Kumagai and Oba) uses a static permittivity of 8.9 to 10.2 by axis.", "Each charge's spin was chosen at a k-point that splits degenerate levels, and in PBEsol unless another came close there, so a higher one may be the true one. Only the nearest neighbours are listed, so longer bonds may be left out.", "The remaining notes are on the crystal's structure and ground state.", "The gap in r²SCAN is typically 20 to 30% too narrow, by our tests."], "caution": "Some of these results are doubtful; see the notes after them.", "structure": {"origin_choice": 2, "cell": {"a": 7.067, "c": 6.297}, "sites": [["Y", "4a", 0, 0.75, 0.125], ["As", "4b", 0, 0.25, 0.375], ["O", "16h", 0, 0.0686, 0.2008]], "relaxed_in": "r²SCAN", "starting_structure": "a calculated one from the Materials Project"}, "values": {"host_band_gap_eV": 6.11, "stable_charges": [1, 0, -1], "transition_levels": [{"charges": "+1/0", "above_valence_band_eV": 1.41, "below_conduction_band_eV": 4.7}, {"charges": "0/-1", "above_valence_band_eV": 2.99, "below_conduction_band_eV": 3.13}]}, "ground_state": {"method": "r²SCAN", "program": "our DFT code", "energy_above_hull_meV_per_atom": 0, "magnetic_order": "none"}, "notes_on_the_results": {"notes": ["VASP then ran HSE06 on three of the defect's structures and on the perfect cell, with the atoms held. Those are the states that were stable in r²SCAN or might become so, and the hybrid hasn't tested any other charge. The valence-band top is the perfect cell's highest level, moved by r²SCAN's step from its k-point to the true top, and the gap of 6.1 eV is HSE06's by our DFT code.", "As the Fermi level rises through the gap, the defect's charge goes from +1 to 0, then −1. (+1/0) lies 1.41 eV above the valence-band top and 4.70 eV below the conduction-band bottom. (0/−1) lies 2.99 eV above the valence-band top and 3.13 eV below the conduction-band bottom.", "Counting from the valence-band top, the study from r²SCAN's energies, in the same gap, has (+1/0) at 1.44 eV; (0/−1) at 2.97 eV.", "At a charge of −1, it has 1 As at 1.69 Å and 2 Y at 2.21 to 2.33 Å, where O had 1 As at 1.69 Å and 2 Y at 2.30 to 2.42 Å. At a charge of 0, with one unpaired electron and 83% of the atoms' spin on one N, it has 1 As at 1.76 Å and 2 Y at 2.34 to 2.45 Å, where O had 1 As at 1.69 Å and 2 Y at 2.30 to 2.42 Å. At a charge of +1, with two unpaired electrons and 80% of the atoms' spin on one N, it has 1 As at 1.84 Å and 1 Y at 2.43 Å, where O had 1 As at 1.69 Å and 2 Y at 2.30 to 2.42 Å (of which 1 Y is now 2.78 Å away).", "HSE06 often makes so wide a gap too narrow, by a few tenths of an eV or, in the widest, by over 2 eV, so levels may lie further from one edge or both than is given, and one just inside the true gap may be missed."], "on_the_method": {"known_error": "Only two deep acceptors' levels were checked, which were 0.06 and 0.13 eV deeper than measured."}}, "run_times": {"this_property": ["Our DFT code, r²SCAN single point (12 atoms, 4×4×4 k-mesh): 3 s on 4 vCPUs (Intel Xeon 6975P-C).", "Our DFT code, HSE06 single point with band energies (12 atoms, 32 k-points, bands at 2 k-points): 23 s on 16 vCPUs (AMD EPYC).", "Our DFT code, r²SCAN single point with band energies (12 atoms, 5×5×5 k-mesh, bands at 4 k-points): 7 s on 4 vCPUs (AMD EPYC).", "Our DFT code, r²SCAN DFPT Γ-point phonons, permittivity and Born charges with their ground state (12 atoms, 4×4×4 k-mesh, further k-points of its own for the field's response): 17 s on 16 vCPUs (AMD EPYC).", "pydefect, finite-size charge corrections, 11 runs: 2 to 3 s each on 4 vCPUs (AMD EPYC), summing to 25 s.", "Its runs, timed or not, include those on the perfect crystal, and the semilocal search for the defect's structures."]}}